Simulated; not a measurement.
{"material": "amorphous Ge₃₇Sb₁₄Te₄₉", "family": "selector and phase-change alloys", "design": {"base": "Te", "second": "Sb", "second_percent": 14, "third": "Ge", "third_percent": 37, "fourth": null, "fourth_percent": 0}, "nominal_atomic_percent": {"Ge": 37.0, "Sb": 14.0, "Te": 49.0}, "method": "A learned potential (a NEP) cooled 6 melts of about 100 atoms (starting temperature 1200 K) at 0.7 to 2.1 K/ps, under 0.3 GPa, and another, PET-MAD, annealed them. r²SCAN+rVV10 then relaxed each glass's atoms and volume at 0 K. The melts were cooled under a load, which was chosen to bring six trial glasses near their measured densities. So fast a quench leaves more disorder than a real glass has, and the composition may really crystallise or unmix. The cells were relaxed in r²SCAN+rVV10 at one k-point, without spin, first by VASP and then more tightly by our DFT code, which moved a cell's atoms by up to 1.07 Å. The density, the neighbours, the spectrum and HSE06's levels are our DFT code's, of the cells as it left them. The moduli, the formation energy and any dielectric constant are VASP's, of the cells as VASP had left them. A cell counts as relaxed if no force is over 0.15 eV/Å. A learned potential proposes how the ions follow a strain or a field, and directions in which it slides are pinned. That can leave one cell's modulus a fifth too high. The moduli are Voigt's averages, an upper bound. Neighbours are counted within 0.4 Å of the sum of their covalent radii but not across four-membered rings, and their means are over the atoms. The mean bond length averages each kind of bond's median. The formation energy is from the elements' crystals and molecules, whose runs had their own cutoff and k-meshes, with no correction. The electrons' responses are plain r²SCAN's. The spectrum is our DFT code's, of independent electrons on a 2×2×2 mesh, with the empty bands raised by HSE06's shift. Tauc's line is fitted where α is 100,000 to 400,000 per cm. The index is at 1550 nm, from that spectrum alone. The index leaves out the defects' absorption, below the Tauc gap or under 0.25 eV in r²SCAN. A nearly gapless cell's index can be a fifth from the others'. The gap between a cell's HSE06 levels is left out where its gap at Γ in r²SCAN+rVV10 is under 0.25 eV, as such a cell may have a lower state with spin. In plain r²SCAN the mean gap of the cells whose HSE06 gaps are given is 0.35 eV at Γ, but 0.17 eV on the spectrum's mesh, so a gap at Γ can overstate a cell's band gap.", "check_against_measurements": {"summary": "Against measurements on chalcogenide films and glasses, this method's mean error, and its root-mean-square error in a change, were: density 3% low and 4% (32 cases, and 1 with no value); Young's modulus 14% low and 20% (32 cases); index 7% high and 11% (18 cases); dielectric constant κ 4% high and 24% (8 cases, and 2 with no value); Tauc gap 22% low and 29% (27 cases). Over amorphous materials of all sorts, they were 1% high and 2% for 50 bond lengths, and 1% high and 13% for 53 coordination numbers. Between like materials the Tauc gap did no better than predicting no change. There were too few cases to judge dielectric constant κ. No formation energy or thermal conductivity was compared. The check didn't have our DFT code's relaxation, spectra and levels, so the errors with those are untested.", "properties": {"density": {"bar": "met", "least_change_taken_as_resolved": "10%"}, "Young's modulus": {"bar": "missed, with an error in a change of 20%, against a bar of 13% and 44% for predicting no change", "least_change_taken_as_resolved": "22%"}, "refractive index": {"bar": "missed, with an error in a change of 11%, against a bar of 3.5% and 22% for predicting no change", "least_change_taken_as_resolved": "13%"}, "mean bond length": {"bar": "missed, with an error in a change of 2.7% among films, against a bar of 2% and 22% for predicting no change", "least_change_taken_as_resolved": "4%"}, "mean coordination number": {"bar": "missed, with an error in a change of 13% (15% among films), against a bar of 10% and 69% for predicting no change", "least_change_taken_as_resolved": "17%"}}, "failed": {"Tauc gap, between like materials": "an error in a change of 29%, against a bar of 9% and 24% for predicting no change"}}, "density_g_per_cm3": {"mean": 5.611, "standard_error": 0.038, "cells": 6}, "youngs_modulus_gpa": null, "refractive_index": {"mean": 4.836, "standard_error": 0.098, "cells": 6}, "tauc_gap_ev": {"mean": 0.464, "standard_error": 0.02, "cells": 6}, "mean_coordination": {"mean": 2.947, "standard_error": 0.03, "cells": 6}, "mean_bond_length_angstrom": {"mean": 2.733, "standard_error": 0.01, "cells": 6}, "formation_energy_ev_per_atom": {"mean": 0.058, "standard_error": 0.003, "cells": 6}, "reuss_lower_bound_on_youngs_modulus_gpa": null, "neighbours": {"Ge": {"Ge": {"number": 0.784, "median_distance_angstrom": 2.511}, "Sb": {"number": 0.302, "median_distance_angstrom": 2.733}, "Te": {"number": 2.45, "median_distance_angstrom": 2.721}}, "Sb": {"Ge": {"number": 0.798, "median_distance_angstrom": 2.733}, "Sb": {"number": 0.571, "median_distance_angstrom": 2.923}, "Te": {"number": 1.893, "median_distance_angstrom": 2.866}}, "Te": {"Ge": {"number": 1.85, "median_distance_angstrom": 2.721}, "Sb": {"number": 0.541, "median_distance_angstrom": 2.866}, "Te": {"number": 0.02, "median_distance_angstrom": 2.785}}}, "spectrum": {"note": "Near and below the gap it includes the defect states that so fast a quench leaves. There one cell's transition can dominate, and so coarse a mesh can exaggerate it. Points that those lowest transitions dominate are left out.", "photon_energy_ev": [1.0, 1.5, 2.0, 2.5, 3.0, 3.5], "epsilon_2": [9.894, 14.831, 17.468, 18.441, 18.198, 16.78]}, "each_cells_hse06_gap_between_levels_at_gamma_ev": [null, 0.413, 0.544, 0.651, 0.549, null], "hse06_shift_of_the_spectrum_ev": 0.239, "each_cells_refractive_index": [4.796, 4.791, 5.026, 5.074, 4.923, 4.403], "notes_on_the_results": {"why_null": "Values of youngs_modulus_gpa and reuss_lower_bound_on_youngs_modulus_gpa that aren't known to be sound are left out.", "remarks": ["3 of the 6 melts showed Bragg peaks at first, and ended amorphous only when cooled again, faster.", "Cell 1 gave no response to a field. As VASP had left it, its gap in r²SCAN is under 0.25 eV, which is too narrow for a finite field.", "Cell 2 gave no response to a field. As VASP had left it, its gap in r²SCAN is under 0.25 eV, which is too narrow for a finite field.", "Cell 3 gave no response to a field. As VASP had left it, its gap in r²SCAN is under 0.25 eV on the spectrum's finer mesh, which is too narrow for a finite field, and its response is left out.", "Cell 4 gave no response to a field. The electrons didn't reach self-consistency.", "HSE06's highest filled and lowest empty levels at Γ may be a defect's.", "HSE06's shift is how much further apart it puts the six levels on each side of the gap, on average, than r²SCAN does.", "Tauc's line is fitted to the cells' mean r²SCAN spectrum of independent electrons, raised by HSE06's shift, where α is 100,000 to 400,000 cm⁻¹.", "The cells that have a spectrum have a mean density of 5.611 g/cm³.", "These cells' mean spectrum absorbs at the index's wavelength (α is about 70,000 cm⁻¹), so that figure is the real part."]}, "run_times": ["melt and quench on a learned NEP in LAMMPS, and an anneal on PET-MAD-S 1.6, 6 runs (100 atoms): 1,048 to 1,303 s each on 4 vCPUs (AMD EPYC).", "r²SCAN+rVV10 relaxation in our DFT code, 6 runs (100 atoms): 72 to 235 s each on 8 vCPUs (AMD EPYC).", "r²SCAN optical spectrum and HSE06 levels in our DFT code, 6 runs (100 atoms): 110 to 264 s each on 16 vCPUs (AMD EPYC, Intel Xeon)."]}